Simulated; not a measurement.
{"property": "migration barrier of a dopant or an impurity", "host": "BN", "host_structure": "hexagonal", "guest": "Cr", "defect": "interstitial Cr", "charge": 1, "unpaired_electrons": 5, "choice_of_charge": "A rough first look in r²SCAN tried the charges +3, +2, +1 and 0. This one was taken as the lowest of those over part of the gap. It needn't be the stable one at a given Fermi level.", "definition": "The highest point of the lowest path that was found on which the guest can travel without end in at least one direction, counted from the defect's lowest form (a form is a relaxed local minimum), at a fixed charge and spin. As for diffusion in equilibrium, the path needn't pass through that form, though a guest that starts there has to get out of it first. The guest may take a host atom's site while that atom stays beside it (within 3.3 Å for the lowest form, unless the path has a lower one, and about 4.7 Å on the way, or 0.3 Å more in the larger cell). It leaves out the energy to form the defect, and any trapping at others.", "method": "Plane-wave PAW DFT in our DFT code, on the host's measured lattice (Wyckoff, Crystal Structures, volume 1, 1963), with the supercell fixed and all atoms free, but for one far atom in each layer, whose two coordinates along the layer were fixed to keep the layers in register. Forms were relaxed from many starts and joined by climbing-image elastic bands, in r²SCAN at 420 eV, in 128 sites with one mean-value k-point. The search then went on from its low forms and hops in 432 sites with the Γ point. In all it took 58 relaxations and 53 bands in r²SCAN. r²SCAN's barrier is from single points on the deciding structures, at 520 eV with one mean-value k-point. HSE06's adds to each of those the change from r²SCAN to HSE06 in the 128-site cell, where both relaxed the forms and the bands. HSE06 had no search of its own. The number of unpaired electrons was held, and a path on which it changes could be lower. A charged cell has a uniform background, and no correction, which would nearly cancel in a barrier. There is no zero-point, thermal, spin–orbit or added dispersion term.", "known_errors": "Against measured barriers of interstitials, r²SCAN missed 13 in covalent semiconductors, mostly silicon, by 0.11 eV on average (at worst 0.75 too low); 5 of H, Li and He in TiO₂, SnO₂ and In₂O₃ by 0.42 eV on average (at worst 1.15 too low); and 10 loosely measured ones, most in nitrides, by 0.43 eV on average (at worst 1.15 too low). HSE06 did about as well. None was of a halogen or in HfO₂, ZrO₂ or Al₂O₃, and a measured barrier can include trapping or be along a harder direction. The search can miss a lower form or path. A second one, with other random starts and twice the effort, moved 3 of 97 barriers by over 0.1 eV. VASP, on the same structures, came within 0.02 eV of 18 r²SCAN barriers of closed-shell defects in hosts with a gap, on average, and 0.11 at worst.", "migration_barrier_eV": {"r2SCAN": 0.12, "HSE06": 0.13}, "r2SCAN_barrier_is_for_travel": "within the (0 0 1) plane", "directions": {"about": "These are r²SCAN's as relaxed, and those by extent count from form A. Directions and planes are in the conventional cell, and stand for their equivalents, which together may span more dimensions than one path does. All but the lowest had a lighter search, and so are upper bounds.", "r2SCAN_barriers_by_extent_of_travel_eV": {"within the (0 0 1) plane": 0.12}}, "path": {"about": "Structures and energies here are r²SCAN's as relaxed, before the final single points, and energies count from form A. A letter stands for all of a form's copies by symmetry, and a hop may be taken either way. Up to five of the lowest forms are listed, with those on the path. Other atoms than those named may lie well off their sites.", "forms": {"A": {"r2SCAN_energy_eV": 0.0, "is": "Cr between the sites. Nearest to the guest are 3 N at 2.19 to 2.33 Å, 3 B at 2.27 to 2.38 Å, 2 B at 2.62 Å and 3 N at 2.62 to 2.72 Å."}, "B": {"r2SCAN_energy_eV": 6.78, "is": "Cr between the sites, with a displaced B atom 3.2 Å from it. Nearest to the guest are 3 N at 1.88 to 2.04 Å and 1 N at 2.28 Å."}, "C": {"r2SCAN_energy_eV": 6.97, "is": "Cr between the sites, with a displaced B atom 2.3 Å from it. Nearest to the guest are 3 N at 1.85 to 1.94 Å."}}, "hops": [{"hop": 1, "between": ["A", "A"], "largest_moves": "Cr by 2.6 Å", "r2SCAN_energies_along_it_eV": [0.0, 0.0, 0.0, 0.03, 0.12, 0.03, 0.0], "is_the_highest": true}], "a_sequence_of_hops_that_repeats": [1], "at_the_highest_saddle": "Nearest to the guest are 2 N at 2.14 Å and 2 B at 2.27 Å."}, "r2SCAN_as_relaxed_by_sites_in_the_supercell_eV": {"128": 0.13, "432": 0.12, "128, for the larger cell's form and saddle": 0.13}, "structures": {"about": "The cells are the host's measured ones. The atoms are those within 4.5 Å of the guest, in Å from it, as r²SCAN relaxed them. The saddle needn't lie beside the lowest form.", "space_group": "P6_3/mmc (194)", "conventional_cell_ang": [[2.504, 0.0, 0.0], [-1.252, 2.169, 0.0], [0.0, 0.0, 6.661]], "supercell_ang": [[15.024, 0.0, 0.0], [-7.512, 13.011, 0.0], [0.0, 0.0, 19.983]], "lowest_form": ["Cr 0.00 0.00 0.00", "N -0.80 -0.45 1.99", "B -0.84 -0.47 -2.05", "N 0.44 -1.18 -1.95", "N -0.81 0.99 -1.95", "B 0.46 -1.20 2.00", "B -0.82 1.02 2.00", "B 1.72 -0.46 -1.92", "N 1.71 -0.45 1.93", "B 0.45 1.73 -1.92", "N 0.45 1.72 1.93", "N 1.70 0.99 -1.88", "B 1.72 1.00 1.93", "B -2.07 -1.19 1.87", "N -2.08 -1.19 -1.96", "B 0.44 -2.64 -1.84", "B -2.08 1.72 -1.84", "N 0.45 -2.64 1.89", "N -2.07 1.72 1.89", "N 2.95 -1.18 -1.81", "N 0.44 3.16 -1.81", "B 2.96 -1.18 1.82", "B 0.45 3.17 1.82", "N -2.06 -2.62 1.80", "N -3.31 -0.45 1.80", "B -2.07 -2.64 -1.84", "B -3.33 -0.46 -1.84", "B 2.96 1.72 -1.78", "N 2.95 1.72 1.81", "N -0.81 -3.35 -1.80", "N -3.31 0.99 -1.80", "B -0.81 -3.36 1.82", "B -3.32 0.99 1.82", "N 1.69 -3.35 -1.75", "N -2.06 3.16 -1.75", "B 1.71 -3.36 1.80", "B -2.06 3.17 1.80", "B 2.95 -2.63 -1.75", "N 2.95 -2.62 1.77", "B -0.81 3.89 -1.75", "N -0.81 3.88 1.77"], "highest_saddle": ["Cr 0.00 0.00 0.00", "N 0.61 0.35 2.02", "N -0.61 -0.35 -2.02", "B -0.66 -0.38 2.14", "B 0.66 0.38 -2.14", "B 1.89 -0.38 1.93", "B 0.62 1.83 1.93", "B -0.62 -1.83 -1.93", "B -1.89 0.38 -1.93", "N -0.64 -1.82 2.02", "N -1.90 0.36 2.02", "N 1.90 -0.36 -2.02", "N 0.64 1.82 -2.02", "N 1.87 -1.82 1.88", "N 0.64 -2.53 -1.88", "N -0.64 2.53 1.88", "N -1.87 1.82 -1.88", "B 0.62 -2.55 1.92", "B -1.90 1.81 1.92", "B 1.90 -1.81 -1.92", "B -0.62 2.55 -1.92", "N 3.12 0.36 1.82", "N 1.87 2.53 1.82", "N -1.87 -2.53 -1.82", "N -3.12 -0.36 -1.82", "B -1.90 -2.55 1.89", "B -3.15 -0.37 1.89", "B 3.15 0.37 -1.89", "B 1.90 2.55 -1.89", "B 3.13 1.81 1.79", "B -3.13 -1.81 -1.79", "N -3.14 -1.81 1.84", "N 3.14 1.81 -1.84", "B 3.13 -2.54 1.77", "B 0.63 -3.98 -1.77", "B -0.63 3.98 1.77", "B -3.13 2.54 -1.77", "N 0.62 -3.98 1.79", "N 3.14 -2.52 -1.79", "N -3.14 2.53 1.79", "N -0.62 3.98 -1.79"]}, "warnings_in_any_run_including_those_set_aside": {"cutoff_below_recommended": "The cutoff of 420 eV is below the recommended 500 eV.", "changed_orbitals": "An atom's p, d or f electrons moved to other orbitals or atoms between two SCF runs.", "changed_spin": "The magnetic moment of an atom or the cell changed by 0.3 Bohr magnetons between two SCF runs.", "barrier_in_doubt": "The path is highest at an end point, so it has no barrier, to the accuracy of force_tolerance.", "neb_end_point": "The first end point has a residual force of 0.0507 eV/Å, so the barrier from this end point is underestimated.", "neb_electronic_states": "The barrier may be based on energies from two different electronic states."}, "run_times": ["a first look at one charge, with several r²SCAN relaxations side by side, in our DFT code (129 atoms): 340 s on 16 vCPUs (AMD EPYC).", "a stretch of the search, which is many r²SCAN relaxations and elastic bands, in our DFT code, 2 runs (129 atoms): 879 to 6,116 s each on 16 vCPUs (AMD EPYC).", "r²SCAN single point, in our DFT code, 2 runs (129 atoms): 23 to 51 s each on 16 vCPUs (AMD EPYC).", "a stretch of the search, which is many r²SCAN relaxations and elastic bands, in our DFT code (433 atoms): 4,915 s on 32 vCPUs (AMD EPYC).", "r²SCAN single point, at the higher cutoff and on the finer mesh, in our DFT code, 2 runs (433 atoms): 192 to 206 s each on 16 vCPUs (AMD EPYC).", "relaxations in r²SCAN and then in HSE06, in our DFT code (129 atoms): 291 s on 16 vCPUs (Intel Xeon).", "elastic bands in r²SCAN and then in HSE06, with their ends' relaxations, in our DFT code (129 atoms): 942 s on 16 vCPUs (Intel Xeon).", "HSE06 single point, in our DFT code (129 atoms): 96 s on 16 vCPUs (AMD EPYC)."]}